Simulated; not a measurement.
{"formula": "NaLiTiS3", "space_group": "P2_1/m", "property": "band gap", "method": {"name": "HSE06, without phonons or spin–orbit coupling, but for the values that name the coupling", "program": "dft", "known_error": "In our tests on 150 semiconductors to which it gave 1 to 4 eV, HSE06 missed the measured gap by 0.3 eV on average, and was up to about 1 eV too narrow in ionic ones."}, "notes": ["HSE06's band edges were sought on its k-mesh, at points where the ground state's bands lie at or near their edges, and where its own levels pointed to a narrower gap. So a place that symmetry doesn't fix is usually taken from those bands, and is only rough.", "Coordinates of k are in the reciprocal axes of the conventional cell."], "structure": {"cell": {"a": 6.896, "b": 3.554, "c": 9.013, "beta": 89.34}, "sites": [["Na", "2e", 0.075, 0.25, 0.334], ["Li", "2e", 0.7121, 0.25, 0.0143], ["Ti", "2e", 0.3992, 0.25, 0.6861], ["S", "2e", 0.1356, 0.25, 0.834], ["S", "2e", 0.4253, 0.25, 0.1845], ["S", "2e", 0.7059, 0.25, 0.4861]], "relaxed_in": "r²SCAN", "starting_structure": "a calculated one from the Alexandria database"}, "values": {"band_gap_eV": 1.7, "gap_type": "indirect", "valence_top_at": "near k = (0, 0.12, 0)", "conduction_bottom_at": "near k = (0.17, 0, −0.17)", "least_direct_gap_eV": 1.84, "least_direct_gap_at": "near k = (0, 0.09, 0)", "band_gap_with_spin_orbit_eV": 1.7}, "ground_state": {"method": "r²SCAN", "program": "dft", "energy_above_hull_meV_per_atom": 17, "band_gap_eV": 1.04, "magnetic_order": "none"}, "notes_on_the_results": {"notes": ["At their nearest, the two edges' k-points lie 0.29 Å⁻¹ apart.", "Spin–orbit coupling doesn't change the gap in r²SCAN on this structure, and so is taken not to change HSE06's."]}, "run_times": {"this_property": ["HSE06 single point with band energies (12 atoms, 72 k-points, bands at 6 k-points): 29 s on 16 vCPUs (Intel Xeon).", "r²SCAN+SOC single point with band energies (12 atoms, 40 k-points, with a search for the band edges over many further k-points): 9 s on 16 vCPUs (Intel Xeon).", "Together these used 10 vCPU-minutes.", "Of these, the runs added for a study of the band edges with spin–orbit coupling (methods run: r²SCAN+SOC) used 2.4 vCPU-minutes.", "A calculation may also rest on runs that weren't added for it."]}}